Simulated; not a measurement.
{"formula": "Rb3NaBr4", "space_group": "Cmmm", "property": "refractive index and optical absorption", "method": {"name": "r²SCAN+rVV10 by independent particles, moved to HSE06's gap, without excitons, local fields, phonons or spin–orbit coupling", "program": "dft", "known_error": "In our tests on 54 crystals with direct gaps over 1.2 eV, it missed the refractive index measured below the gap by 3% on average, while Abbe numbers were about a quarter too high, and absorption near the edge was often only half the measured."}, "notes": ["The onsets rest on HSE06's gap, which is too narrow in such halides, and leave out excitons, which lower a real edge and so take back part of that error. In our tests on five, that gap lay from 1.5 eV under the measured edge of absorption to 0.3 above it.", "The remaining notes are on the crystal's structure and ground state.", "The gap of a halide in r²SCAN+rVV10 is typically 25 to 35% too narrow, by our tests."], "caution": "Some of these results are doubtful; see the notes after them.", "values": {"refractive_index_at_long_wavelengths": 1.62, "electronic_permittivity": 2.63, "refractive_index_at_589_nm": 1.65, "birefringence_at_long_wavelengths": 0.001, "birefringence_at_589_nm": 0.002, "abbe_number": 37, "onset_of_direct_absorption_at_1_per_μm_eV": 5.34, "onset_above_band_gap_eV": 0.02, "onset_of_direct_absorption_at_10_per_μm_eV": 6.15, "direct_absorption_at_589_nm_per_μm": 0, "efficiency_of_an_ideal_solar_cell_0.5_μm_thick_by_direct_absorption_percent": 0.0}, "structure": {"cell": {"a": 9.424, "b": 13.262, "c": 4.681}, "sites": [["Rb", "2a", 0, 0, 0], ["Rb", "4f", 0.25, 0.25, 0.5], ["Na", "2b", 0.5, 0, 0], ["Br", "4h", 0.2739, 0, 0.5], ["Br", "4i", 0, 0.2653, 0]], "relaxed_in": "r²SCAN+rVV10", "starting_structure": "a calculated one from the Alexandria database"}, "ground_state": {"method": "r²SCAN+rVV10", "program": "dft", "energy_above_hull_meV_per_atom": 37, "magnetic_order": "none"}, "notes_on_the_results": {"notes": ["Every transition is moved up by 0.64 eV, which makes the least direct gap 5.32 eV, as in HSE06. That is also its band gap.", "The transition across r²SCAN+rVV10's least direct gap, at Γ, is allowed: its Kane energy 2|p|²/m is 6.52 eV, as a mean over polarisations (6.9 along a, 6.7 along b and 6.0 along c). That is summed over the 3 transitions within about 0.03 eV of the lowest.", "The polarisations' onsets lie close together: their spread, from where one reaches 1 per μm to where all do, is 0.01 eV.", "Up to 12 eV, the mean ε₂, smoothed by 0.1 eV, has peaks of 3.7 at 8.1 eV and 4.3 at 10.6 eV.", "Spin–orbit coupling, which is left out, narrows the least direct gap by 0.17 eV, and may move the onsets by as much."]}, "run_times": {"this_property": ["HSE06 single point (8 atoms, 16 k-points): 10 s on 16 vCPUs (Intel Xeon).", "r²SCAN+rVV10 single point with independent-particle optics (8 atoms, 54 k-points, 82 bands, k·p interpolation between the k-points): 54 s on 4 vCPUs (Intel Xeon).", "r²SCAN+rVV10 single point with independent-particle optics (8 atoms, 54 k-points, 1 k-point for the optics, 27 empty bands): 32 s on 4 vCPUs (Intel Xeon).", "Together these used 8.4 vCPU-minutes."]}}